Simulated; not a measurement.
{"formula": "C2H4CdN8O2", "space_group": "P-1", "property": "orbital make-up of the electronic states", "method": {"name": "r²SCAN+rVV10, with Löwdin's projections of the states", "program": "our DFT code", "known_error": "In our tests on 61 crystals, our DFT code and VASP agreed within 0.05 eV on a centre and 1 point on a share nine times in ten, but another choice of orbitals often changes a share by 10 to 60% of itself, and typically moves a centre by 0.1 eV, or by 0.3 for an early metal's d and 0.7 for a metal's p."}, "notes": ["Our DFT code projects the states on free atoms' orbitals, made orthogonal by Löwdin's method, and our own script averages over energy, so counts and shares are approximate.", "A shell's centre is the mean energy of the middle 80% of its filled states, over all its element's atoms, and its marks are the means around their 10% and 90% points. Its count includes its share of the bonds, so a formally empty shell has one too.", "In our tests against measurement (in arXiv:1505.05245 and arXiv:2007.11150), r²SCAN put the d states of Zn and Cd 1.6 to 3.2 eV too high.", "Energies are from the valence-band top, and states are counted down to −12 eV, or −17 for Cd 4d. A shell may have gaps between its marks, so its centre is a mean and needn't be a level. Weight in a distant band can pull a mark far out, and the centre too.", "The shares of the highest filled and the lowest empty state are means over any states that are degenerate with them. Those within 0.3 eV can differ, since a flatter band nearby can outweigh that state.", "The rest of the states lies in shells that aren't named, such as most elements' outer s, or in no orbital, as between the atoms. Most metals' empty p shells aren't projected on, so their neighbours' counts and shares take in part of that weight.", "The remaining notes are on the crystal's structure and ground state.", "The gap in r²SCAN+rVV10 is typically 20 to 30% too narrow, by our tests."], "caution": "Some of these results are doubtful; see the notes after them.", "values": {"filled_shells": {"Cd 4d": {"electrons_per_atom": 10.0, "centre_eV": -6.47, "lower_mark_eV": -7.2, "upper_mark_eV": -4.7}, "C 2p": {"electrons_per_atom": 2.3, "centre_eV": -6.01, "lower_mark_eV": -11.3, "upper_mark_eV": -1.2}, "O 2p": {"electrons_per_atom": 5.1, "centre_eV": -4.23, "lower_mark_eV": -7.7, "upper_mark_eV": -1.5}, "N 2p": {"electrons_per_atom": 3.3, "centre_eV": -4.06, "lower_mark_eV": -9.8, "upper_mark_eV": -1.1}, "H 1s": {"electrons_per_atom": 0.4, "centre_eV": -7.14, "lower_mark_eV": -8.1, "upper_mark_eV": -4.0}}, "shares_within_0.3_eV_of_the_valence_band_top_percent": {"N 2p": 74, "C 2p": 24, "the rest": 1}, "shares_within_0.3_eV_of_the_conduction_band_bottom_percent": {"N 2p": 69, "C 2p": 25, "H 1s": 1, "the rest": 5}, "shares_of_the_highest_filled_state_percent": {"N 2p": 75, "C 2p": 24, "the rest": 1}, "shares_of_the_lowest_empty_state_percent": {"N 2p": 72, "C 2p": 21, "H 1s": 1, "the rest": 6}}, "structure": {"cell": {"a": 6.518, "b": 8.926, "c": 13.06, "alpha": 75.16, "beta": 81.02, "gamma": 68.21}, "sites": [["Cd", "2i", 0.2316, 0.4733, 0.2798], ["Cd", "2i", 0.2362, 0.9959, 0.2104], ["C", "2i", 0.2355, 0.642, 0.0382], ["C", "2i", 0.2417, 0.4796, 0.0364], ["C", "2i", 0.2603, 0.9807, 0.4533], ["C", "2i", 0.2649, 0.8175, 0.4552], ["O", "2i", 0.1465, 0.4175, 0.6959], ["O", "2i", 0.1464, 0.9507, 0.7475], ["O", "2i", 0.3687, 0.1153, 0.812], ["O", "2i", 0.3789, 0.6167, 0.7525], ["N", "2i", 0.2204, 0.6863, 0.13], ["N", "2i", 0.2239, 0.3714, 0.1262], ["N", "2i", 0.2248, 0.8395, 0.1013], ["N", "2i", 0.2369, 0.2378, 0.0945], ["N", "2i", 0.2407, 0.8852, 0.9976], ["N", "2i", 0.2477, 0.1987, 0.4951], ["N", "2i", 0.2479, 0.7627, 0.9553], ["N", "2i", 0.249, 0.0456, 0.5362], ["N", "2i", 0.2557, 0.5755, 0.5], ["N", "2i", 0.2569, 0.2241, 0.3916], ["N", "2i", 0.2622, 0.2637, 0.9905], ["N", "2i", 0.2584, 0.6978, 0.5398], ["N", "2i", 0.266, 0.4158, 0.9514], ["N", "2i", 0.2608, 0.6196, 0.3966], ["N", "2i", 0.2642, 0.0895, 0.362], ["N", "2i", 0.2668, 0.7722, 0.3651], ["H", "2i", 0.1875, 0.9786, 0.67], ["H", "2i", 0.1994, 0.4282, 0.6209], ["H", "2i", 0.228, 0.3051, 0.7341], ["H", "2i", 0.2296, 0.8327, 0.7724], ["H", "2i", 0.315, 0.6276, 0.6864], ["H", "2i", 0.2901, 0.0453, 0.8019], ["H", "2i", 0.3269, 0.5397, 0.8087], ["H", "2i", 0.3243, 0.1335, 0.8847]], "relaxed_in": "r²SCAN+rVV10", "starting_structure": "a measured one from the Crystallography Open Database"}, "ground_state": {"method": "r²SCAN+rVV10", "program": "our DFT code", "energy_above_hull_meV_per_atom": 214, "magnetic_order": "none"}, "notes_on_the_results": {"notes": ["What a shell has below the lowest energy that is counted, as in the 2s bands of N, O and F, is left out, so its count can be short. That limit may run through a band here, so the marks and centres of C 2p may depend on it."]}, "run_times": {"this_property": ["Our DFT code, r²SCAN+rVV10 single point with density of states (68 atoms, 45 k-points, 350-point k-mesh for the density of states): 5.6 min on 16 vCPUs (AMD EPYC)."]}}